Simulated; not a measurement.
{"property": "how strain changes a hop's barrier", "host": "zinc-blende GaAs", "formula": "GaAs", "defect": "an interstitial Pd", "symbol": "Pd_i", "method": "Plane-wave PAW DFT, in a supercell of 256 sites with one k-point away from Γ, Gaussian smearing of 0.01 eV and no symmetry, at 0 K and without vibrations, dispersion or spin–orbit coupling. The starts are the lowest form and the highest saddle of the lowest path for long-range travel that a search with elastic bands had found in r²SCAN, without strain and with an older build. r²SCAN relaxed the atoms to 0.005 eV/Å without strain, and to 0.01 at each strain of the series. The saddle, to twice those forces, came from a minimum-mode search that tested its curvature and order once but not its ends, and was mostly followed by relaxations across that mode and our own Newton steps along it. HSE06 and PBEsol each moved the atoms again, without strain. Each method has its own lattice and elastic constants, and its cutoff's middle is 450 eV in r²SCAN, 390 eV in HSE06 and 390 eV in PBEsol. Each relaxed cell was searched for lower electronic states. A strained one starts from the unstrained structure and magnetic order, so another form may come lower under strain. Dipoles come from the stress less the perfect supercell's, averaged over the defect's own symmetry.", "known_error": "This kind missed its check against measurements. The main methods missed five measured migration volumes, all small, by 93% of their mean size on average. Only one was in a host with a gap, germanium, where r²SCAN has the right sign but over twice the size. No saddle's anisotropy was checked. A migration volume can depend on the supercell's size, mostly in oxides and Ge. In r²SCAN a larger supercell changed 13 of 77 migration volumes by over 10% and 0.5 Å³, with a median of 19% among those. Ten of them were among the 32 in oxides, and two among the five in Ge.", "definitions": "Strain and stress are positive in tension. The conventional cell's a lies along x and its b in the plane of x and y, and tensors are listed as xx, yy, zz, yz, xz and xy. The elastic dipole is minus the formation energy's slope in the strain, with the atoms' chemical potentials fixed. The relaxation volume is that energy's slope in the pressure, where 1 Å³ is 6.24 meV/GPa. It's the crystal's change of volume at a fixed number of sites. An atom's listed neighbours are only its nearest, and may leave out bonds that are over about a tenth longer. The barrier is the saddle's energy over the lowest form's, which needn't lie beside it, and leaves out the defect's formation. The migration dipole is the saddle's less the mean over the lowest form's orientations, and a positive migration volume means that pressure raises the barrier. Under biaxial strain the crystal is a film on the named plane with a free face, and under uniaxial stress a bar along the named direction with free sides, both by linear elasticity. Slopes are for the printed orientation under each equivalent plane or direction. The series takes at each sign the one that lowers the energy most, as if the defect could turn, and does so for the form and the saddle separately, so it gives the easiest copy of this hop, which needn't be enough for long-range travel. The barrier's slopes hold only while a strain splits the lowest form's orientations by less than kT.", "notes": ["Another saddle on the path lay within 0.15 eV of this one, and could become the highest under strain.", "This charge needn't be the stable one at a given Fermi level.", "The test that the saddle is of first order didn't settle."], "host_crystal": {"space_group": "F-43m", "a_b_c_Å": {"r²SCAN": [5.668, 5.668, 5.668], "HSE06": [5.684, 5.684, 5.684], "PBEsol": [5.659, 5.659, 5.659]}, "volume_per_atom_Å3": {"r²SCAN": 22.76, "HSE06": 22.95, "PBEsol": 22.66}, "bulk_modulus_GPa": {"r²SCAN": 72, "HSE06": 72, "PBEsol": 69}, "elastic_constants_in_r²SCAN_GPa": {"C11": 117, "C12": 50, "C44": 60}, "band_gap_eV": {"r²SCAN": 0.96, "HSE06": 1.28, "PBEsol": 0.43}, "gap_under_pressure_meV_per_GPa": {"r²SCAN": 110.7, "HSE06": 117.0, "PBEsol": 107.0}}, "lowest_form": {"charge": 0, "net_spin_μB": 0, "structure_in_r²SCAN": {"point_group_within_0.04_Å": "3m", "in_words": "One Pd lies between the sites, with 3 Ga at 2.46 Å and 3 As at 2.55 to 2.56 Å.", "nearest_atoms_Å": ["Pd 0.00 0.00 0.00", "Ga 0.97 0.97 -2.04", "Ga 0.97 -2.04 0.97", "Ga -2.04 0.97 0.97", "As -0.53 -0.53 2.44", "As 2.44 -0.53 -0.53", "As -0.53 2.44 -0.53"]}, "Bader_charges_and_volumes_in_r²SCAN": "Pd -0.29 e and 18.9 Å³; the perfect host's As -0.77 e and 28.9 Å³; the perfect host's Ga +0.77 e and 16.6 Å³", "elastic_dipole_eV": {"r²SCAN": [6.9, 6.9, 6.9, -0.4, -0.4, -0.4], "HSE06": [6.6, 6.6, 6.6, -0.5, -0.5, -0.5], "PBEsol": [6.0, 6.0, 6.0, -0.5, -0.5, -0.5]}, "relaxation_volume_Å3": {"r²SCAN": 15.3, "HSE06": 14.6, "PBEsol": 13.9}}, "saddle": {"charge": 0, "net_spin_μB": 0, "structure_in_r²SCAN": {"point_group_within_0.04_Å": "mm2", "in_words": "One Pd lies between the sites, with 4 As at 2.52 to 2.67 Å, 1 Ga at 2.60 Å and 4 Ga at 2.84 Å.", "nearest_atoms_Å": ["Pd 0.00 0.00 0.00", "As -1.54 1.27 -1.54", "As 1.54 1.27 1.54", "Ga 0.00 2.60 0.00", "As 1.45 -1.70 -1.45", "As -1.45 -1.70 1.45", "Ga 0.02 -0.22 2.83", "Ga -2.83 -0.22 -0.02", "Ga 2.83 -0.22 0.02", "Ga -0.02 -0.22 -2.83"]}, "Bader_charges_and_volumes_in_r²SCAN": "Pd -0.26 e and 18.9 Å³", "elastic_dipole_eV": {"r²SCAN": [4.7, 5.0, 4.7, 0.0, 1.4, 0.0], "HSE06": [4.4, 4.5, 4.4, 0.0, 1.0, 0.0], "PBEsol": [4.0, 4.1, 4.0, 0.0, 0.7, 0.0]}, "relaxation_volume_Å3": {"r²SCAN": 10.6, "HSE06": 9.8, "PBEsol": 9.3}}, "hop": {"largest_moves_between_its_ends": "Pd by (-1.8, 0.0, 1.8) Å", "barrier_eV": {"r²SCAN": 0.12, "HSE06": 0.08, "PBEsol": 0.03}, "migration_dipole_eV": {"r²SCAN": [-2.2, -1.9, -2.2, 0.0, 1.4, 0.0], "HSE06": [-2.2, -2.1, -2.2, 0.0, 1.0, 0.0], "PBEsol": [-2.0, -1.9, -2.0, 0.0, 0.7, 0.0]}, "migration_volume_Å3": {"r²SCAN": -4.7, "HSE06": -4.8, "PBEsol": -4.6}, "slopes_of_the_barrier": {"meV_per_%_of_biaxial_strain": {"(0 0 1), (1 0 0)": {"r²SCAN": 23, "HSE06": 24, "PBEsol": 21}, "(0 1 0)": {"r²SCAN": 27, "HSE06": 26, "PBEsol": 24}}, "meV_per_%_of_strain_under_uniaxial_stress": {"[1 1 0], [1 -1 0], [0 1 1], [0 1 -1]": {"r²SCAN": 11, "HSE06": 12, "PBEsol": 10}, "[1 0 -1]": {"r²SCAN": 28, "HSE06": 22, "PBEsol": 19}, "[1 0 1]": {"r²SCAN": -1, "HSE06": 3, "PBEsol": 4}}}, "classical_rates_with_an_assumed_prefactor_of_1e13_per_s": {"at_400_°C": "A method's barrier is under 3 kT, so such a rate doesn't apply."}}, "agreement_of_the_methods": "Each of the defect's volumes and slopes has 3 methods. Of the 7 that aren't close to zero, they agree on every sign, and their range is a median 12% of the largest size.", "series_in_r²SCAN": {"hydrostatic_pressure": {"volume_change_%": [-1.5, 0.0, 1.5], "pressure_GPa": [1.13, 0.0, -1.05], "lowest_form": {"change_in_formation_energy_meV": [106, 0, -101], "mean_distance_from_Pd_to_its_3_nearest_Ga_Å": [2.451, 2.458, 2.465]}, "saddle": {"change_in_formation_energy_meV": [73, 0, -71], "mean_distance_from_Pd_to_its_4_nearest_As_Å": [2.584, 2.592, 2.601]}, "barrier_eV": [0.082, 0.115, 0.146]}, "biaxial_strain_on_(0 0 1)_unless_another_is_named": {"strain_%": [-2.0, -1.0, 0.0, 1.0, 2.0], "stress_GPa": [-2.68, -1.29, 0.0, 1.2, 2.31], "volume_change_per_unit_strain": 1.15, "lowest_form": {"change_in_formation_energy_meV": [161, 80, 0, -78, -155], "mean_distance_from_Pd_to_its_3_nearest_Ga_Å": [2.449, 2.453, 2.458, 2.464, 2.469]}, "saddle": {"plane": ["(0 1 0)", "(0 1 0)", null, "(0 0 1)", "(0 0 1)"], "change_in_formation_energy_meV": [98, 50, 0, -59, -123], "mean_distance_from_Pd_to_its_4_nearest_As_Å": [2.582, 2.588, 2.592, 2.601, 2.61]}, "barrier_eV": [0.052, 0.086, 0.115, 0.135, 0.147]}, "uniaxial_stress_along_[1 1 0]_unless_another_is_named": {"strain_%": [-1.0, 0.0, 1.0], "stress_GPa": [-1.26, 0.0, 1.19], "volume_change_per_unit_strain": 0.56, "lowest_form": {"direction": ["[1 1 0]", null, "[1 -1 0]"], "change_in_formation_energy_meV": [33, 0, -43], "mean_distance_from_Pd_to_its_3_nearest_Ga_Å": [2.458, 2.458, 2.464]}, "saddle": {"direction": ["[1 0 -1]", null, "[1 0 1]"], "change_in_formation_energy_meV": [10, 0, -41], "mean_distance_from_Pd_to_its_4_nearest_As_Å": [2.592, 2.592, 2.597]}, "barrier_eV": [0.092, 0.115, 0.117]}}, "run_times": ["r²SCAN relaxation and search for lower states of the perfect supercell, in the DFT code (256 atoms): 281 s on 32 vCPUs (AMD EPYC).", "r²SCAN relaxation and search for lower states, in the DFT code (257 atoms): 797 s on 32 vCPUs (AMD EPYC 9755).", "r²SCAN relaxations and searches for lower states under strain of the perfect supercell, in the DFT code, 7 runs (256 atoms): 473 to 864 s each on 32 vCPUs (AMD EPYC, Intel Xeon).", "r²SCAN relaxations and searches for lower states under strain, in the DFT code (257 atoms): 6,014 s on 32 vCPUs (AMD EPYC 9755).", "r²SCAN saddle search and search for lower states, in the DFT code (257 atoms): 3,706 s on 32 vCPUs (AMD EPYC 9755).", "r²SCAN saddle searches and searches for lower states under strain, in the DFT code (257 atoms): 5,128 s on 32 vCPUs (Intel Xeon 6975P-C).", "HSE06 relaxation and search for lower states of the perfect supercell, in the DFT code (256 atoms): 90 s on one H200.", "HSE06 relaxation and search for lower states, in the DFT code (257 atoms): 127 s on one H100.", "HSE06 saddle search and search for lower states, in the DFT code (257 atoms): 107 s on one H100.", "PBEsol relaxation and search for lower states of the perfect supercell, in the DFT code (256 atoms): 171 s on 32 vCPUs (AMD EPYC).", "PBEsol relaxation and search for lower states, in the DFT code (257 atoms): 415 s on 32 vCPUs (AMD EPYC 9755).", "PBEsol saddle search and search for lower states, in the DFT code (257 atoms): 400 s on 32 vCPUs (AMD EPYC 9755)."]}